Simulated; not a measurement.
{"formula": "BaSrAsBr", "space_group": "R3m", "property": "electric field gradients and quadrupole couplings", "method": {"name": "r²SCAN+rVV10", "program": "dft", "known_error": "In our tests on 74 crystals, 83 quadrupole couplings of various elements lay typically 10% from the measured ones, and within 25% four times in five, though small ones can be far off."}, "notes": ["The gradients are for atoms at rest. Vzz is the tensor's principal value of largest size. A coupling is the size of eQVzz/h, for the isotope's tabulated quadrupole moment Q (Stone, IAEA, INDC(NDS)-0833, 2021).", "The remaining notes are on the crystal's structure and ground state.", "The gap in r²SCAN+rVV10 is typically 20 to 30% too narrow, by our tests."], "values": {"sites": {"Ba": {"Vzz_1e21_V_per_m2": 3.19, "asymmetry": 0.0, "isotope": "137Ba", "quadrupole_coupling_size_MHz": 18.2, "highest_NQR_line_MHz": 9.09}, "Sr": {"Vzz_1e21_V_per_m2": 4.11, "asymmetry": 0.0, "isotope": "87Sr", "quadrupole_coupling_size_MHz": 30.3, "highest_NQR_line_MHz": 5.05}, "As": {"Vzz_1e21_V_per_m2": 3.61, "asymmetry": 0.0, "isotope": "75As", "quadrupole_coupling_size_MHz": 27.1, "highest_NQR_line_MHz": 13.6}, "Br": {"Vzz_1e21_V_per_m2": -3.14, "asymmetry": 0.0, "Vzz_axis": "along c", "isotope": "79Br", "quadrupole_coupling_size_MHz": 23.5, "highest_NQR_line_MHz": 11.7}}}, "structure": {"cell": {"a": 4.64, "c": 22.678}, "sites": [["Ba", "3a", 0, 0, 0], ["Sr", "3a", 0, 0, 0.4782], ["As", "3a", 0, 0, 0.7435], ["Br", "3a", 0, 0, 0.2346]], "relaxed_in": "r²SCAN+rVV10", "starting_structure": "a calculated one from the Alexandria database"}, "ground_state": {"method": "r²SCAN+rVV10", "program": "dft", "energy_above_hull_meV_per_atom": 7, "magnetic_order": "none"}, "notes_on_the_results": {"notes": ["By Löwdin's projections, Br's p orbital along the axis of Vzz holds 1.80 electrons, and the two across it 1.81 each on average. These counts move charge from anions to cations, so they compare only between sites with like neighbours, and to about 0.03 electron. In our tests an imbalance of under 0.2 electron followed the gradient poorly."]}, "run_times": {"this_property": ["r²SCAN+rVV10 single point with electric field gradients (4 atoms, 256 k-points): 16 s on 4 vCPUs (Intel Xeon).", "r²SCAN+rVV10 single point (4 atoms, 256 k-points): 20 s on 4 vCPUs (Intel Xeon).", "Together these used 2.4 vCPU-minutes."]}}